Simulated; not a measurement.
{"formula": "AgBiZrS4", "space_group": "Imma", "property": "lattice thermal conductivity", "of": {"temperature_K": 600}, "method": {"name": "the phonons' Boltzmann equation with three-phonon, four-phonon and isotope scattering, and wave-like tunnelling between branches, on forces from r²SCAN", "program": "The DFT code, phono3py 4.13 and FourPhonon 1.3, with our own scripts for the force constants", "known_error": "In our tests near 300 K, some in PBEsol, crystals that were too anharmonic for this method or had imaginary modes came out at 0.3 to 4 times the measured value."}, "notes": ["The crystal is taken as perfectly ordered, and any mixing of its elements on one kind of site, as in a solid solution, would usually lower the conductivity, and greatly if their masses differ widely.", "An element's sites are numbered in the order in which the structure lists them.", "Wavevectors q are in the reciprocal axes of the conventional cell.", "The vibrations are calculated without spin–orbit coupling, which can shift them with such heavy atoms.", "The remaining notes are on the crystal's structure and ground state.", "r²SCAN puts Cu's and Ag's filled d levels too high, so such a compound's gap is typically 0.6 to 1.1 eV too narrow, and can close."], "caution": "Some of these results are doubtful; see the notes after them.", "structure": {"cell": {"a": 7.638, "b": 7.91, "c": 11.264}, "sites": [["Ag", "4e", 0, 0.25, 0.6313], ["Bi", "4a", 0, 0, 0], ["Zr", "4c", 0.25, 0.25, 0.25], ["S", "8h", 0, 0.0256, 0.2476], ["S", "8i", 0.2458, 0.25, 0.477]], "relaxed_in": "r²SCAN", "starting_structure": "a calculated one from the Alexandria database"}, "values": {"conductivity_W_per_m_K": null}, "ground_state": {"method": "r²SCAN", "program": "dft", "energy_above_hull_meV_per_atom": 0, "magnetic_order": "none"}, "notes_on_the_results": {"notes": ["The conductivity isn't settled, since at 600 K the calculated widths of its phonons are on average 10.1% of their frequencies, and we trust this perturbation theory only up to 8%. The fitted force constants give no imaginary phonon.", "The solution itself came to 0.98 W/(m K), as a mean over directions. That and the figures below may be far off, and count as no values. In our tests, crystals that were too anharmonic mostly came out at 0.4 to 0.9 times their measured conductivities, but CuI at 4 times. The force constants were fitted to the forces in 100 randomly displaced supercells, with Born charges found by perturbation theory with r²SCAN.", "By direction, the solution came to 1.02 W/(m K) along a, 0.91 along b and 1.01 along c.", "The heat capacity is 1.67 MJ/(m³ K). In displacements as large as classical thermal motion's, the cubic forces are 29% of the harmonic ones. The strongest bonds set that figure, which says little of a loosely held atom. Over all the modes, most of which carry little heat, the phonons' widths are on average 10.1% of their frequencies. Four-phonon collisions make 22% of the scattering of those that carry the heat.", "Half of the heat is carried by phonons below 27 cm⁻¹, and nine tenths below 113, in a spectrum that reaches 334. Half is carried by free paths of over 18 nm, in modes that hold 0.45% of the heat capacity. Half is carried by phonons that are faster than 1.8 km/s, and half by those that live longer than 11 ps. These medians follow whichever modes still carry the heat, so more scattering can raise them.", "By frequency, in steps of 20 cm⁻¹ from zero, the shares of the heat are 29, 44, 6, 3, 7, 2, 1, 2 and 3%, with 5% above 180. By branch, counted from the lowest at each wavevector, the first 6 carry 26, 34, 16, 1, 2 and 0%, and the other 36 together 21%.", "These are the 8 modes with the largest shares of the heat on this mesh of 630 wavevectors, each with its number of equivalent wavevectors, its frequency, speed and lifetime, and their joint share: branch 2 at q = (0, 0, 1/5), ×2, 14 cm⁻¹, 2.2 km/s, 68 ps, 3.9%; branch 2 at q = (1/9, 0, 0), ×2, 12 cm⁻¹, 2.3 km/s, 80 ps, 3.6%; branch 3 at q = (0, 1/7, 0), ×2, 25 cm⁻¹, 3.9 km/s, 16 ps, 2.9%; branch 3 at q = (0, 0, 1/5), ×2, 26 cm⁻¹, 4.2 km/s, 15 ps, 2.9%; branch 2 at q = (0, 1/7, 0), ×2, 14 cm⁻¹, 2.2 km/s, 47 ps, 2.6%; branch 1 at q = (0, 0, 1/5), ×2, 13 cm⁻¹, 2.0 km/s, 55 ps, 2.5%; branch 3 at q = (1/9, 0, 0), ×2, 20 cm⁻¹, 3.9 km/s, 20 ps, 2.5%; branch 2 at q = (1/9, 1/7, 0), ×4, 17 cm⁻¹, 2.0 km/s, 34 ps, 2.5%. The modes nearest Γ also stand for the longer waves that the mesh misses, so their shares, and those of the lowest frequencies, depend on the mesh. The four-phonon rates are sampled at random, so the lifetime and share of a mode that is scattered mostly that way can be far off.", "It would be 21% higher without four-phonon scattering, the same with one isotope of each element, and the same by relaxation times, which treat every collision as resisting the flow. Tunnelling between modes gives 31% of it, or 0.30 W/(m K), which is left out of the shares of the heat above. Our own correction for the longest sound waves, which phono3py's mesh samples poorly, gives 12% of the conductivity. In grains of 100 nm, whose walls scatter every phonon, it is 0.81 W/(m K), or 83% as much. That includes 0.30 W/(m K) of tunnelling, which was calculated again with the walls' scattering added to the modes' widths. Of the heat in those grains, tunnelling aside, half is carried below 32 cm⁻¹ and nine tenths below 159, and the lowest three branches carry 67%. With tunnelling, the conductivity within such a grain is 0.86 W/(m K) along a, 0.76 along b and 0.81 along c. Tunnelling isn't calculated again for the mean values without four-phonon scattering and with one isotope of each element, but is held at 0.30 W/(m K).", "By the fitted force constants, the lowest optical mode at Γ is 40 cm⁻¹, with 76% of its kinetic energy on Bi and 14% on S (10% on S2); and the lowest mode of the waves that double the cell, at q = (1/2, 0, 1/2), is 25 cm⁻¹, moving the atoms mostly along b, with 64% of its kinetic energy on Bi, 17% on S (12% on S2) and 15% on Ag. Under 40 cm⁻¹ the fit can be off by tens of cm⁻¹, and can hide a weak instability. A mode can be low because its atoms are heavy, so these shares needn't show which atom is held most loosely.", "At 600 K its phonons are strongly damped. Heat then also shifts their frequencies, which is left out, and can change the value by a third or more.", "A separate calculation of its harmonic spectrum, by frozen waves, found no imaginary mode at its own wavevectors."]}, "run_times": {"this_property": ["Drawing of randomly displaced supercells: 1 s on 4 vCPUs (Intel Xeon).", "r²SCAN single point, 102 runs: from 9 s (42 atoms, 9 k-points) to 36 s (70 atoms, 12 k-points) on 16 vCPUs (AMD EPYC), summing to 30 min.", "r²SCAN single point, 2 runs (42 atoms, 6 k-points): 18 s each on 4 vCPUs (AMD EPYC).", "r²SCAN DFPT permittivity and Born charges with their ground state (14 atoms, 72 k-points, further k-points of its own for the field's response): 35 s on 16 vCPUs (AMD EPYC).", "phono3py and FourPhonon, phonon Boltzmann transport with three-phonon scattering and randomly sampled four-phonon processes, after a fit of force constants to given forces (14 atoms, 630 three-phonon q-points): 5.3 min on 16 vCPUs (AMD EPYC).", "Together these used 9.6 vCPU-hours."]}}